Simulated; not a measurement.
{"material": "amorphous SiO₂/largely crystalline HfO₂ with an oxide layer of 75% Be and 25% Sr", "family": "dipole layers between amorphous silica and largely crystalline hafnia", "design": {"dopant": "Be", "codopant": "Sr", "share": 25}, "added_cations_1e14_per_cm2": {"Be": 5.44, "Sr": 1.81}, "method": "Learned potentials made this structure. NEP89 quenched the two films, and PET-MAD relaxed them, and then, with every mass set to 25 u, melted the middle of the stack at 5000 K, held it at 3200 K for 4.5 ps, cooled it to 1400 K in 9 ps and then to 100 K, and relaxed it. r²SCAN at 500 eV (PAW, Γ point, dipole correction) then relaxed it for up to 12 steps, towards 0.12 eV/Å. Atoms tagged 0 stayed where the potentials put them, and those tagged 2 moved as one body. The undoped stacks' and crystalline oxides' values were calculated beforehand in the DFT code, with the same PAW files. A threshold shift is the vacuum step of a blank, which is the same stack with a layer of HfO₂, less this stack's.", "check_against_measurements": "This method missed its check: for six elements, differences between mean shifts were 0.32 V off, where 0.25 was allowed and predicting no change gives 0.44. That supports a large change's direction, and not its size. The other quantities are unchecked. No measured shift was compared for Be. Measured with Sr alone, in other stacks: the most negative of five caps of unknown dose (Kirsch et al., Applied Physics Letters, 2008), whose shifts were 0.25 to 0.6 V in size (Sivasubramani et al., VLSI Symposium 2007).", "limits": "There is no silicon channel, gate metal or fixed charge, and the layer was put at the interface by hand. The potentials have no explicit long-range electrostatics. PET-MAD's energies favour large dipoles more than r²SCAN's do, so it probably exaggerates differences between layers. The slab's free faces can set its gap. The melt's height is fixed by an assumed volume for each oxide, which the added thickness mostly repeats.", "note": "This is one small glass. Its step scatters from glass to glass by 0.6 to 1.2 V, depending on the layer, so only the mean of many is a prediction. A state's shares are as the DFT code divides it among the atoms, and another division would give other shares.", "zero_of_the_shifts": "The blank only adds HfO₂ to HfO₂, which should shift nothing, yet its vacuum step lies 0.26 ± 0.05 V from that of the stack with no layer, for an unknown cause. So the zero of these shifts is unsure by about that much, and those from the blank were mostly more negative than the measured ones.", "threshold_shift_of_all_cells_V": {"mean": -0.321, "standard_error": 0.072, "cells": 128, "mean_from_the_stack_with_no_layer": -0.056}, "r2SCAN": {"vacuum_step_hafnia_less_silica_eV": -1.445, "slab_gap_eV": 4.224, "highest_filled_state_shares": {"O": 0.92, "Si": 0.0, "Hf": 0.06, "Be": 0.0, "Sr": 0.01}, "lowest_empty_state_shares": {"O": 0.4, "Si": 0.0, "Hf": 0.6, "Be": 0.0, "Sr": 0.0}, "threshold_shift_V": -0.245, "largest_force_left_eV_per_angstrom": 0.076, "dopants": {"Be": {"effective_coordination_number": 3.17, "oxygen_bond_angstrom": 1.588, "share_of_its_oxygens_on_Si": 0.31, "share_of_its_oxygens_on_Hf": 0.75}, "Sr": {"effective_coordination_number": 4.51, "oxygen_bond_angstrom": 2.492, "share_of_its_oxygens_on_Si": 0.6, "share_of_its_oxygens_on_Hf": 0.4}}, "Si_O_Si_bridges": 46, "oxygens_on_one_Si": 5, "O_O_bonds": 0}, "structure_from_the_learned_potentials": {"cell_angstrom": [10.5, 10.5, 28.0], "elements": "O O O O O O O O O Si O O Si Si O Si Si Si O O O O O O O Si O O O O O Si O O O O O O O O O O Si Si Si O Si O O O Si O O O Si Si O O Si Si Si O Si O Si Si O O Si O Si Si O Hf O O O O O O O Hf Hf O O O Hf Hf O Hf O O O Hf Hf O Hf O O O Hf O O O O O O Hf O O O O Hf O O Hf O Hf Hf O O O O Hf O Hf O O O O O Hf O Hf Hf O Hf Hf O Hf O Hf O O O O O Be O Be Be O O Be Be O Sr O Be Sr", "tags": "1001000100101011101011011101100011011110001100100000001011101111101100002221211212211121211222111111121212112122211111221221121112222212212221221111111111111111", "positions_angstrom": [[2.433, 2.589, 10.138], [7.977, 2.748, 6.871], [0.426, 9.484, 7.453], [2.449, 10.03, 12.846], [2.584, 2.646, 5.743], [4.185, 0.449, 6.204], [9.515, 9.741, 5.266], [1.736, 5.774, 9.946], [2.039, 4.202, 7.77], [7.746, 1.691, 8.066], [9.974, 0.718, 17.713], [6.371, 1.012, 7.609], [2.556, 1.115, 9.462], [0.568, 9.525, 5.827], [5.713, 4.121, 13.275], [5.368, 5.228, 9.654], [1.95, 5.89, 11.558], [9.56, 9.828, 8.241], [6.402, 10.268, 10.261], [1.297, 8.131, 5.329], [8.38, 6.216, 10.158], [4.077, 0.626, 9.641], [8.597, 4.931, 5.629], [8.339, 8.224, 11.735], [7.525, 2.11, 9.618], [2.354, 2.801, 11.744], [0.085, 3.268, 6.241], [6.002, 6.289, 14.712], [5.939, 6.55, 10.427], [8.351, 9.051, 7.485], [9.152, 0.88, 8.071], [5.559, 10.349, 6.862], [3.78, 2.516, 12.449], [7.684, 5.787, 12.538], [2.138, 6.81, 7.505], [1.594, 0.136, 10.341], [9.602, 9.382, 9.766], [6.26, 1.981, 11.874], [6.072, 7.669, 12.463], [9.245, 4.48, 8.213], [2.243, 1.184, 7.896], [7.773, 6.522, 7.58], [7.346, 6.887, 11.344], [4.465, 7.813, 12.052], [9.147, 3.828, 6.705], [1.614, 5.299, 5.446], [5.203, 3.191, 12.063], [8.038, 7.598, 5.244], [1.598, 0.23, 5.494], [6.657, 4.666, 8.84], [1.607, 3.85, 6.251], [4.051, 5.562, 8.763], [10.165, 6.702, 6.609], [6.602, 9.758, 5.722], [7.107, 1.115, 10.825], [1.216, 6.734, 6.17], [1.186, 1.783, 12.296], [4.185, 8.363, 13.608], [4.978, 9.785, 9.657], [2.69, 1.112, 6.326], [6.81, 5.202, 13.779], [10.457, 9.744, 12.234], [9.133, 9.553, 11.288], [4.323, 8.75, 10.716], [1.312, 0.143, 11.966], [8.066, 5.465, 8.761], [4.973, 4.076, 10.736], [8.399, 0.484, 11.566], [8.619, 6.443, 6.208], [5.19, 9.317, 8.094], [2.451, 5.576, 8.518], [8.099, 9.102, 5.873], [5.573, 3.894, 20.939], [4.104, 7.394, 22.326], [2.808, 2.147, 22.701], [4.098, 5.88, 18.445], [5.25, 9.144, 22.752], [6.897, 5.534, 19.167], [0.515, 5.446, 15.441], [8.103, 3.895, 20.749], [7.269, 0.107, 16.935], [6.69, 5.644, 21.23], [1.439, 2.147, 21.226], [7.285, 3.64, 16.974], [4.685, 3.903, 16.977], [1.648, 9.281, 19.029], [1.44, 9.146, 21.224], [0.264, 5.504, 17.542], [0.001, 2.144, 22.753], [3.13, 0.478, 18.597], [8.684, 5.832, 16.93], [2.809, 9.148, 22.699], [2.807, 5.65, 22.7], [4.103, 0.394, 22.329], [8.274, 4.103, 18.71], [9.506, 5.8, 19.158], [3.197, 3.989, 18.624], [0.318, 2.407, 15.176], [1.853, 2.205, 18.986], [3.435, 6.559, 11.84], [5.613, 9.175, 17.244], [2.853, 7.396, 20.742], [1.349, 7.406, 17.227], [5.248, 5.643, 22.752], [1.888, 0.392, 16.956], [8.058, 5.647, 22.706], [7.227, 2.075, 19.009], [5.778, 2.252, 17.493], [0.323, 3.896, 20.94], [6.905, 9.109, 19.042], [0.324, 7.396, 20.939], [0.002, 9.146, 22.752], [9.354, 7.395, 22.332], [3.94, 7.895, 16.693], [10.013, 3.581, 17.852], [4.914, 5.96, 16.544], [4.396, 2.276, 18.943], [0.431, 9.382, 17.018], [4.102, 3.893, 22.33], [8.104, 0.395, 20.747], [9.377, 8.782, 18.331], [8.06, 2.147, 22.707], [8.105, 7.394, 20.748], [0.737, 2.179, 16.976], [1.704, 5.591, 19.102], [6.691, 2.146, 21.232], [7.994, 4.494, 14.616], [4.209, 9.186, 18.815], [6.383, 7.26, 17.297], [2.853, 0.396, 20.743], [5.575, 0.396, 20.94], [9.356, 0.394, 22.33], [0.325, 0.395, 20.936], [1.438, 5.647, 21.226], [2.901, 7.573, 18.643], [5.25, 2.144, 22.756], [6.691, 9.145, 21.229], [8.35, 0.1, 18.644], [5.577, 7.394, 20.939], [9.353, 3.895, 22.333], [8.059, 9.148, 22.705], [8.025, 7.175, 18.571], [2.851, 3.896, 20.745], [0.0, 5.646, 22.754], [0.747, 6.507, 12.347], [1.912, 4.302, 12.12], [9.379, 9.293, 15.685], [2.788, 9.067, 13.944], [4.686, 0.576, 17.084], [1.965, 4.999, 15.675], [7.848, 9.622, 15.714], [1.814, 8.571, 15.053], [1.943, 4.044, 16.973], [5.81, 8.001, 14.126], [2.566, 7.464, 15.852], [3.13, 5.956, 15.511], [10.21, 7.682, 13.998], [6.497, 8.983, 15.193], [8.023, 4.691, 16.108], [10.209, 3.962, 13.566]]}, "structure_after_r2SCAN": {"cell_angstrom": [10.5, 10.5, 28.0], "elements": "O O O O O O O O O Si O O Si Si O Si Si Si O O O O O O O Si O O O O O Si O O O O O O O O O O Si Si Si O Si O O O Si O O O Si Si O O Si Si Si O Si O Si Si O O Si O Si Si O Hf O O O O O O O Hf Hf O O O Hf Hf O Hf O O O Hf Hf O Hf O O O Hf O O O O O O Hf O O O O Hf O O Hf O Hf Hf O O O O Hf O Hf O O O O O Hf O Hf Hf O Hf Hf O Hf O Hf O O O O O Be O Be Be O O Be Be O Sr O Be Sr", "tags": "1001000100101011101011011101100011011110001100100000001011101111101100002221211212211121211222111111121212112122211111221221121112222212212221221111111111111111", "positions_angstrom": [[2.446, 2.593, 10.12], [7.977, 2.748, 6.871], [0.426, 9.484, 7.453], [2.46, 10.052, 12.826], [2.584, 2.646, 5.743], [4.185, 0.449, 6.204], [9.515, 9.741, 5.266], [1.715, 5.748, 9.93], [2.039, 4.202, 7.77], [7.746, 1.691, 8.066], [9.94, 0.645, 17.615], [6.371, 1.012, 7.609], [2.562, 1.116, 9.457], [0.568, 9.525, 5.827], [5.691, 4.05, 13.272], [5.364, 5.219, 9.649], [1.952, 5.867, 11.537], [9.56, 9.828, 8.241], [6.397, 10.235, 10.255], [1.297, 8.131, 5.329], [8.37, 6.247, 10.137], [4.084, 0.63, 9.638], [8.597, 4.931, 5.629], [8.349, 8.209, 11.743], [7.524, 2.097, 9.621], [2.353, 2.788, 11.721], [0.085, 3.268, 6.241], [5.976, 6.243, 14.631], [5.92, 6.562, 10.394], [8.351, 9.051, 7.485], [9.152, 0.88, 8.071], [5.559, 10.349, 6.862], [3.771, 2.468, 12.425], [7.621, 5.75, 12.461], [2.138, 6.81, 7.505], [1.592, 0.138, 10.322], [9.597, 9.364, 9.759], [6.252, 1.94, 11.863], [6.062, 7.687, 12.41], [9.245, 4.48, 8.213], [2.243, 1.184, 7.896], [7.773, 6.522, 7.58], [7.321, 6.902, 11.316], [4.449, 7.786, 11.999], [9.147, 3.828, 6.705], [1.614, 5.299, 5.446], [5.19, 3.144, 12.04], [8.038, 7.598, 5.244], [1.598, 0.23, 5.494], [6.657, 4.666, 8.84], [1.607, 3.85, 6.251], [4.051, 5.562, 8.763], [10.165, 6.702, 6.609], [6.602, 9.758, 5.722], [7.103, 1.08, 10.813], [1.216, 6.734, 6.17], [1.17, 1.784, 12.26], [4.148, 8.315, 13.553], [4.965, 9.779, 9.65], [2.69, 1.112, 6.326], [6.786, 5.155, 13.713], [10.469, 9.731, 12.215], [9.143, 9.536, 11.284], [4.283, 8.735, 10.679], [1.312, 0.142, 11.947], [8.066, 5.465, 8.761], [4.989, 4.058, 10.729], [8.399, 0.461, 11.553], [8.619, 6.443, 6.208], [5.19, 9.317, 8.094], [2.451, 5.576, 8.518], [8.099, 9.102, 5.873], [5.525, 3.832, 20.81], [4.055, 7.333, 22.197], [2.76, 2.086, 22.572], [4.041, 5.813, 18.334], [5.202, 9.082, 22.623], [6.846, 5.475, 19.042], [0.46, 5.371, 15.322], [8.055, 3.834, 20.62], [7.232, 0.059, 16.817], [6.642, 5.582, 21.101], [1.391, 2.085, 21.098], [7.203, 3.609, 16.838], [4.601, 3.83, 16.856], [1.6, 9.219, 18.899], [1.392, 9.084, 21.095], [0.213, 5.429, 17.426], [-0.047, 2.082, 22.624], [3.082, 0.41, 18.472], [8.636, 5.78, 16.818], [2.76, 9.087, 22.57], [2.759, 5.588, 22.571], [4.055, 0.332, 22.2], [8.208, 4.038, 18.587], [9.454, 5.736, 19.035], [3.138, 3.915, 18.497], [0.216, 2.314, 15.076], [1.805, 2.145, 18.867], [3.446, 6.514, 11.782], [5.571, 9.112, 17.139], [2.805, 7.334, 20.613], [1.302, 7.33, 17.111], [5.2, 5.582, 22.623], [1.852, 0.335, 16.832], [8.009, 5.585, 22.577], [7.17, 2.02, 18.874], [5.711, 2.188, 17.363], [0.275, 3.835, 20.811], [6.856, 9.056, 18.919], [0.276, 7.335, 20.81], [-0.046, 9.084, 22.623], [9.306, 7.334, 22.203], [3.889, 7.829, 16.584], [9.945, 3.511, 17.736], [4.856, 5.888, 16.444], [4.351, 2.207, 18.823], [0.394, 9.323, 16.899], [4.054, 3.832, 22.201], [8.055, 0.334, 20.618], [9.328, 8.718, 18.213], [8.011, 2.086, 22.578], [8.057, 7.333, 20.619], [0.681, 2.112, 16.863], [1.649, 5.508, 18.977], [6.642, 2.084, 21.103], [8.002, 4.465, 14.513], [4.158, 9.119, 18.704], [6.324, 7.196, 17.192], [2.805, 0.334, 20.614], [5.527, 0.334, 20.811], [9.308, 0.333, 22.201], [0.276, 0.334, 20.807], [1.39, 5.586, 21.097], [2.854, 7.508, 18.518], [5.202, 2.083, 22.627], [6.643, 9.084, 21.1], [8.306, 0.037, 18.518], [5.529, 7.333, 20.81], [9.305, 3.833, 22.204], [8.011, 9.086, 22.576], [7.983, 7.116, 18.446], [2.802, 3.834, 20.616], [-0.048, 5.584, 22.625], [0.75, 6.501, 12.306], [1.928, 4.288, 12.108], [9.331, 9.236, 15.589], [2.754, 9.031, 13.885], [4.636, 0.503, 16.972], [1.913, 4.929, 15.56], [7.805, 9.592, 15.605], [1.759, 8.516, 14.961], [1.884, 3.965, 16.842], [5.774, 7.973, 14.057], [2.51, 7.398, 15.75], [3.072, 5.892, 15.411], [10.114, 7.578, 13.942], [6.467, 8.93, 15.099], [7.997, 4.631, 16.002], [10.18, 3.858, 13.463]]}, "run_times": ["melt and quench of 2 cells with the learned potential PET-MAD, 64 runs (160 atoms): 2,404 to 5,234 s each on 4 vCPUs (AMD EPYC, Intel Xeon).", "r²SCAN relaxation, 128 runs (160 atoms): 104 to 851 s each on 16 vCPUs (AMD EPYC, Intel Xeon).", "HSE06 single point, 4 runs (160 atoms): 372 to 573 s each on 16 vCPUs (AMD EPYC, Intel Xeon)."]}